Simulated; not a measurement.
{"formula": "Ca2LaAg2Al7", "space_group": "R-3m", "property": "orbital make-up of the electronic states", "method": {"name": "r²SCAN, with Löwdin's projections of the states", "program": "our DFT code", "known_error": "In our tests on 61 crystals, our DFT code and VASP agreed within 0.05 eV on a centre and 1 point on a share nine times in ten, but another choice of orbitals often changes a share by 10 to 60% of itself, and typically moves a centre by 0.1 eV, or by 0.3 for an early metal's d and 0.7 for a metal's p."}, "notes": ["Our DFT code projects the states on free atoms' orbitals, made orthogonal by Löwdin's method, and our own script averages over energy, so counts and shares are approximate.", "A shell's centre is the mean energy of the middle 80% of its filled states, over all its element's atoms, and its marks are the means around their 10% and 90% points. Its count includes its share of the bonds, so a formally empty shell has one too.", "Energies are from the Fermi level, and states are counted down to −12 eV, or −17 for La 5d and Al 3p. A shell may have gaps between its marks, so its centre is a mean and needn't be a level. Weight in a distant band can pull a mark far out, and the centre too.", "Densities of states are of both spins, and are converged to about 5%, except beside narrow peaks and in dips. Those at the Fermi level are averaged over about 0.1 eV, so beside a steep edge they take in its tail.", "The rest of the states lies in shells that aren't named, such as most elements' outer s, or in no orbital, as between the atoms. Most metals' empty p shells aren't projected on, so their neighbours' counts and shares take in part of that weight.", "The empty d shell of Ca is projected on for the shares, and not for the counts.", "The d shells of Ca and La are wide enough to take in part of the neighbours' states, so their weight in the filled states and at the Fermi level can be too high.", "The f shell of La is empty in the free atom, so its count is mixed in from other states, and its weight in the filled states and at the Fermi level depends much on the projection."], "structure": {"cell": {"a": 5.635, "c": 26.812}, "sites": [["Ca", "6c", 0, 0, 0.1428], ["La", "3a", 0, 0, 0], ["Ag", "6c", 0, 0, 0.3358], ["Al", "3b", 0, 0, 0.5], ["Al", "18h", 0.1635, 0.8365, 0.2508]], "relaxed_in": "r²SCAN", "starting_structure": "a calculated one from the Open Quantum Materials Database"}, "values": {"filled_shells": {"La 5d": {"electrons_per_atom": 2.3, "centre_eV": -2.32, "lower_mark_eV": -6.5, "upper_mark_eV": -0.4}, "La 4f": {"electrons_per_atom": 0.2, "centre_eV": -1.79, "lower_mark_eV": -5.9, "upper_mark_eV": -0.2}, "Ag 4d": {"electrons_per_atom": 9.7, "centre_eV": -5.82, "lower_mark_eV": -6.7, "upper_mark_eV": -4.7}, "Al 3p": {"electrons_per_atom": 2.5, "centre_eV": -2.98, "lower_mark_eV": -7.0, "upper_mark_eV": -0.7}}, "states_at_the_fermi_level_per_eV_per_atom": 0.39, "mean_states_per_eV_per_atom_in_ranges_from_the_fermi_level": {"−1.5 to 0 eV": 0.44, "−0.3 to 0 eV": 0.37, "0 to 0.3 eV": 0.42, "0 to 1.5 eV": 0.38}, "shares_at_the_fermi_level_percent": {"Al 3p": 45, "Ca 3d": 19, "La 5d": 15, "Ag 4d": 2, "La 4f": 2, "the rest": 17}, "states_at_the_fermi_level_per_eV_per_atom_of_its_element": {"Ca 3d": 0.43, "La 5d": 0.7, "La 4f": 0.086, "Ag 4d": 0.048, "Al 3p": 0.3}}, "ground_state": {"method": "r²SCAN", "program": "our DFT code", "energy_above_hull_meV_per_atom": 7, "magnetic_order": "none"}, "notes_on_the_results": {"notes": ["Within 1.5 eV of the Fermi level the density of states, per eV and atom and averaged over about 0.1 eV, is highest (0.62) at the upper end of that range. Within 1.5 eV of the Fermi level it is lowest (0.28) at +0.70 eV."]}, "run_times": {"this_property": ["Our DFT code, r²SCAN single point with density of states, 2 runs (12 atoms, 8×8×8 k-mesh, 14×14×14 k-mesh for the density of states): 30 to 32 s each on 16 vCPUs (AMD EPYC).", "Of these, the runs added for the analysis of the shells (methods run: r²SCAN) used 8.0 vCPU-minutes.", "Of these, the runs added for the analysis of the Fermi level (methods run: r²SCAN) used 8.5 vCPU-minutes.", "A calculation may also rest on runs that weren't added for it."]}}